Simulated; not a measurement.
{"defect": "a dangling bond on Si, backed by three Si (a model of the Pb1 centre)", "passivant": "H", "place": "1.1 Å into the Si from interface 2, Si(001) under SiO₂", "stack": "SiO₂ on Si(001) (model 2)", "series": ["one dangling bond's passivants (at H139, a dangling bond on Si, backed by three Si (a model of the Pb1 centre)) in a stack of SiO₂ on Si(001) (model 2), by the passivant", "H on the dangling bonds in a stack of SiO₂ on Si(001) (model 2)"], "model": "The clean cell has 257 atoms and is 12.2 × 12.2 Å in the plane. It repeats 18 Å of Si and 12 Å of amorphous SiO₂, with no vacuum. In the plane the Si has r²SCAN's lattice constant (a = 5.444 Å). The film is one small, fully bonded network of about 2.2 g/cm³, which stands in for the glass. The channel's atoms with one, two and three bonds to O number 5, 4 and 3 at interface 1, and 3, 4 and 5 at interface 2. The cell is one of 48 networks that were annealed by switching bonds under a model of springs, with six H atoms on chosen sorts of site. The learned potential PET-MAD relaxed the lowest, and r²SCAN chose among eight for a low energy, a clean gap, a small field in the channel and a usual density. The cell was aged until 47 anneals and pushes with PET-MAD proposed nothing that r²SCAN put 0.01 eV lower. r²SCAN then relaxed its atoms and its period. A real interface has many local structures, and this is only one.", "method": "Plane-wave PAW DFT in our DFT code, with waves that fade out about a cutoff of 510 eV and end at 561, the one k-point (¼, ¼, ¼) and 0.01 eV of Gaussian smearing. The meta-GGA r²SCAN and the screened hybrid HSE06 each relaxed all the atoms, at a fixed lattice. The learned potential PET-MAD, which knows no charge, relaxed 12 starts of the bare defect and 12 with the passivant, and proposed their forms. Rough neutral single points, and then the relaxed states' orbitals, suggested which charges could be stable with the Fermi level between about -1.6 and 2.7 eV on HSE06's scale below. No charge past ±4 was tried, nor past ±2 in a cell that differs from the clean one only by an O atom or an added H. r²SCAN relaxed the likeliest forms, and any that were built by rule, with the charge +1, 0 or −1 when bare and 0 with the passivant. In each charge that the passivated one held, it also relaxed any new form among the lowest two that another learned potential found from those forms and 32 or more distortions. HSE06 relaxed the lowest of them, and further starts. Each charge's lowest state was then solved again with a free spin and a search for lower electronic states. A charge counts only if it stays at the defect, and its periodic images are removed by this study's own solution of Komsa and Pasquarello's model for layered dielectrics. The single points are only of the charges that HSE06 holds. So small a cell can't show a shallow level. A layer's band edges are calculated apart, in the same functional on a k-mesh, and lined up by the potential at its inner atoms. They are the bulk material's, and lack a thin layer's confinement, though a monolayer's are those of the lone sheet. A crystal's have r²SCAN's shift from spin–orbit coupling, which nothing else has, and a glass's lie in the tails of its bands. No energy has vibrations or temperature.", "known_errors": "Against 10 measured activation energies of H₂'s reaction with dangling bonds and of the H's loss, with zero-point terms, HSE06 was 0.35 eV off on average (16% of their size). That missed our marks, but beat predicting no change between like cases. The others' mean misses were: HISS 0.36 eV (17%), r²SCAN 0.39 eV (18%). At the Si and Ge of a channel, its barriers counted from H₂ in the gas were on average 0.33 eV too low (21%), and its energies to free an H atom 0.48 eV too high (18%). Some of the measured barriers count from H₂ dissolved in the oxide, which could move that first error by 0.1 eV (6%) either way. Those are all in Si, SiGe, SiC or SiO₂, and no other material's, passivant's or step's energy was checked. r²SCAN's anharmonic X–H stretches were on average 2.6% from 12 measured ones, some of them on free surfaces. That failed our check, as it did no better between like cases than predicting no change. Against 10 measured levels of dangling bonds at Si and SiC under SiO₂, HSE06 was 0.58 eV off on average (28% of the gap). That failed our check, as it did no better between like cases than predicting no change. On Si its +1/0 levels were on average 0.31 eV too low (28%), and its 0/−1 levels 0.13 eV too high (12%). On SiC those of a C adatom over a second-layer C, which may not be the measured centre, were 2.01 eV too high (62%). Against 46 measured levels of main-group defects in bulk crystals, placed in the middle of such stacks' channels, HSE06 gave a value for 43, and was 0.13 eV off on average (7% of the gap). That missed our marks, but beat predicting no change between like cases. Against 24 measured levels of transition metals placed likewise, HSE06 was 0.18 eV off on average (13% of the gap). That passed our check. Against 9 measured levels in insulators, which are less surely assigned, HSE06 gave a value for 7, and was 0.54 eV off on average (8% of the insulator's calculated gap), mostly too low. That missed our marks, but beat predicting no change between like cases. Against 36 measured valence offsets at insulators, HSE06 was 0.73 eV off on average (36% of their size), mostly too low. That missed our marks, but beat predicting no change between like cases. HSE06's isotropic hyperfine couplings were a median of 22% from 9 measured ones. That missed our marks, but beat predicting no change between like cases. This stack's HSE06 barrier for holes from Si into amorphous SiO₂, as a mean over its interfaces, is 0.73 eV (16%) under the median of 4 laboratories' measurements. This stack's HSE06 barrier for electrons from the valence edge of Si into amorphous SiO₂, as a mean over its interfaces, is 0.51 eV (12%) under the median of 2 laboratories' measurements. A 4×4 k-mesh moved r²SCAN's formation energies of seven defects by up to 0.03 eV (about 1%) in a stack on Si that is 12 Å wide, and a Si vacancy's by 0.18 eV (about 5%) in one of 11 Å. The search for forms had one round unless the method says two, and it can miss a lower one, above all in a glass. After one round, a harder search put some charge over 0.1 eV lower in r²SCAN in 18 of 70 random defects, by 0.55 eV on average (19% of those formation energies) and up to 1.3. After two, a third round did so in 8 of 50 others, by 0.47 eV on average (23% of those formation energies) and up to 1.0. A state with fewer than two unpaired electrons had our DFT code's light search for lower electronic states, and its standard one lowered none of 180 such states. In 139 defects, VASP's r²SCAN levels on the same structures differed by 0.02 eV on average (0.8% of the first layer's HSE06 gap). In 73 cases drawn at random, a wider search from another seed found a passivated form over 0.1 eV lower in r²SCAN for 21, by up to 3.44 eV (74% of its binding energy). In 69 cases, VASP's r²SCAN binding energy on the same structures differed by 0.03 eV on average (0.5%).", "notes": ["The passivated site is the clean stack's own, which was built round this H.", "In each charge the search preferred forms in which the passivant stays as a cap on that atom. One with other bonds can be lower.", "The lone interstitial: In HSE06's charge +1 it brings the new bonds Si45–H258 and Si54–H258. In HSE06's charge −1 it brings the new bond Si54–H258.", "With the passivant: No other charge was run, as no form had an orbital at the defect that could take one in that range. This cell can't show a shallow level.", "The interstitial H that some binding energies count from isn't at the named place in every charge. In HSE06 its charge −1 lies 8.9 Å into the Si."], "conventions": "Edges, levels and orbitals count from each functional's own valence edge of Si, where that layer comes nearest to the bare defect, though a lone interstitial inside that layer counts from the edge at its own place. A built-in field makes that edge vary with depth, which moves any energy that changes the charge. A binding energy is what it takes to remove the passivant, and a reaction energy is negative where passivation gives energy off. An energy at an edge or at mid-gap has the Fermi level there in Si, and each defect in its lowest held charge. Atoms keep their numbers in the clean stack, added ones follow those, and z runs across the layers. Each near atom is at its periodic image nearest the defect, so a bond may cross the cell's edge. An IAO charge is an atom's charge in our DFT code's intrinsic atomic orbitals.", "band_edges_eV": {"HSE06": {"Si": {"valence": 0.0, "conduction": 1.13}, "amorphous SiO₂": {"valence": -3.73, "conduction": 3.74}}, "HISS": {"Si": {"valence": 0.0, "conduction": 1.41}, "amorphous SiO₂": {"valence": -4.26, "conduction": 4.29}}, "TASK": {"Si": {"valence": 0.0, "conduction": 1.0}, "amorphous SiO₂": {"valence": -3.58, "conduction": 4.91}}, "r²SCAN": {"Si": {"valence": 0.0, "conduction": 0.76}, "amorphous SiO₂": {"valence": -3.15, "conduction": 3.21}}, "G₀W₀ from HSE06, in the bulk crystal, on HSE06's scale, with no like correction to the defect's levels": {"known_error": "G₀W₀'s edges aren't shown to be better than the hybrids'. It has no vertex terms or vibrations, its gap of Si is 1.41 eV, or 26% over the 1.12 measured at room temperature, and a start from r²SCAN made seven crystals' gaps 6 to 15% narrower.", "Si": {"valence": -0.55, "conduction": 0.86}}}, "binding_energy_eV": {"against a free H atom": {"with both in charge 0": {"HSE06": 3.3, "HISS": 3.37, "r²SCAN": 3.32}, "at the valence edge": {"HSE06": 3.25, "HISS": 3.22, "r²SCAN": 3.32}, "at mid-gap": {"HSE06": 3.3, "HISS": 3.37, "r²SCAN": 3.32}, "at the conduction edge": {"HSE06": 3.3, "HISS": 3.37, "r²SCAN": 3.32}}, "against interstitial H, as found at one place 7.0 Å into the Si": {"at the valence edge, where HSE06 gives that the charge +1": {"HSE06": 1.82, "r²SCAN": 2.02}, "at mid-gap, where HSE06 gives that the charge +1": {"HSE06": 2.44, "r²SCAN": 2.4}, "at the conduction edge, where HSE06 gives that the charge −1": {"HSE06": 2.27, "r²SCAN": 2.35}}}, "reaction_energy_at_mid-gap_eV": {"exchanging atoms with H₂ molecules": {"HSE06": -1.04, "HISS": -1.11, "r²SCAN": -0.99}}, "effect on the gap of Si": {"bare, it has a deep level in the gap; with the passivant, it is neutral across the gap": ["HSE06", "HISS"], "bare, it is neutral across the gap; with the passivant, it is neutral across the gap": ["r²SCAN"]}, "lowest_held_charges_as_the_Fermi_level_rises_through_that_gap": {"bare": {"HSE06": ["+1", "0", "−1"], "HISS": ["+1", "0"], "TASK": ["0", "−1"], "r²SCAN": ["0"]}, "passivated": {"HSE06": ["0"], "HISS": ["0"], "r²SCAN": ["0"]}}, "charge_transition_levels_eV": {"bare": {"+1/0": {"HSE06": 0.06, "HISS": 0.15, "TASK": -0.22, "r²SCAN": -0.17}, "0/−1": {"HSE06": 1.12, "HISS": 1.46, "TASK": 0.95, "r²SCAN": 0.86}}, "passivated": "No deep level was found."}, "agreement_of_the_functionals": {"spread_of_the_binding_energy_at_mid-gap": "0.07 eV, or 2% of HSE06's binding energy", "all_give_the_reaction_with_the_elements_one_sign": true, "all_give_one_effect_on_the_gap": false}, "bare_at_mid-gap_in_HSE06": [{"charge": "0", "net_spin_moment_mu_B": 1, "atoms": [{"atom": "Si10", "bonds_angstrom": {"Si11": 2.329, "Si20": 2.347, "Si6": 2.397}, "bond_angles_degrees": [105.3, 110.1, 116.3], "iao_charge": -0.1, "iao_charge_in_the_clean_stack": 0.03}], "largest_move_of_a_host_atom_angstrom": {"within 5 Å": 0.12, "beyond": 0.1}, "hirshfeld_spins": {"Si10": 0.57}, "hyperfine_couplings_MHz": [{"atom": "Si10", "isotope": "Si-29", "isotropic": -310.4, "principal_values": [-455.8, -238.7, -236.7]}, {"atom": "Si29", "isotope": "Si-29", "isotropic": -30.5, "principal_values": [-40.5, -26.0, -24.9]}, {"atom": "Si27", "isotope": "Si-29", "isotropic": -31.3, "principal_values": [-40.1, -28.1, -25.8]}, {"atom": "Si11", "isotope": "Si-29", "isotropic": 12.4, "principal_values": [8.9, 13.1, 15.2]}], "localised_orbitals": [{"eV": -0.13, "spin": "up", "filling": 1.0, "share_on_the_near_atoms": 0.61, "largest_shares": {"Si10": 0.3, "Si29": 0.05, "Si27": 0.05, "Si20": 0.05}}, {"eV": 1.39, "spin": "down", "filling": 0.0, "share_on_the_near_atoms": 0.56, "largest_shares": {"Si10": 0.29, "Si27": 0.05}}], "included_correction_for_periodic_images_eV": 0.0}], "passivated_in_HSE06": [{"charge": "0", "net_spin_moment_mu_B": 0, "atoms": [{"atom": "Si10", "bonds_angstrom": {"H139": 1.471, "Si11": 2.349, "Si20": 2.35, "Si6": 2.413}, "bond_angles_degrees": [103.2, 105.2, 107.9, 111.4, 113.5, 115.3], "iao_charge": 0.03, "iao_charge_in_the_clean_stack": 0.03}, {"atom": "H139", "bonds_angstrom": {"Si10": 1.471}, "iao_charge": -0.08, "iao_charge_in_the_clean_stack": -0.08}], "distances_across_the_defect_angstrom": {"Si10–H139": 1.47}, "largest_move_of_a_host_atom_angstrom": {"within 5 Å": 0.0, "beyond": 0.01}, "included_correction_for_periodic_images_eV": 0.0, "near_atoms_angstrom": {"Si10": [-0.48, -0.21, 0.52], "H139": [0.48, 0.21, -0.52], "Si20": [-0.63, 1.69, 1.89], "Si11": [0.42, -1.89, 1.89], "O185": [1.38, -1.62, -1.77], "Si6": [-2.57, -1.01, -0.36], "O217": [0.31, 0.61, -3.0], "O178": [-1.7, 1.89, -1.73], "Si174": [1.55, -0.46, -2.91], "O227": [-2.58, -1.32, -1.97], "Si125": [-0.58, 1.98, -2.92], "Si149": [1.77, -3.1, -1.19], "O137": [-3.79, -0.03, 0.1], "O138": [-3.02, -2.38, 0.36], "O193": [2.88, 0.4, -2.57], "O212": [3.54, 1.15, 1.32], "Si27": [-2.59, 1.24, 3.04], "O232": [0.3, 3.31, -2.64], "Si29": [-1.35, -2.5, 3.25]}}], "hydrogen's_vibrations_in_r²SCAN": {"charge": "0", "stretches_with_only_that_bond's_atoms_moving_per_cm": [{"bond": "Si10–H139", "length_angstrom": 1.473, "with_H": {"harmonic": 2279, "anharmonic_fundamental": 2215}, "with_D": {"harmonic": 1640, "anharmonic_fundamental": 1606}}], "harmonic_modes_of_its_H_with_all_other_atoms_held_per_cm": [604, 685, 2246], "their_zero_point_energy_eV": {"H": 0.219, "D": 0.155}}, "run_times": ["r²SCAN relaxation in our DFT code, 40 runs (256 to 258 atoms): 50 to 490 s each on 16 vCPUs (AMD EPYC).", "search of the defect's forms with the learned potential PET-MAD, 4 runs (256 to 258 atoms): 194 to 329 s each on 16 vCPUs (AMD EPYC, Intel Xeon).", "r²SCAN single point with a search for lower states in our DFT code, 8 runs (256 to 258 atoms): 109 to 199 s each on 16 vCPUs (AMD EPYC).", "r²SCAN rough single points on the proposed forms in our DFT code, 7 runs (256 to 258 atoms): 19 to 130 s each on 16 vCPUs (AMD EPYC).", "HSE06 relaxation in our DFT code, 4 runs (257 to 258 atoms): 16 to 23 s each on one H200.", "HSE06 single point with a search for lower states in our DFT code, 7 runs (256 to 258 atoms): 32 to 42 s each on one H200.", "HSE06 relaxation in our DFT code, 3 runs (256 atoms): 269 to 473 s each on 16 vCPUs (AMD EPYC).", "HSE06 single point with a search for lower states in our DFT code (256 atoms): 34 s on one H100.", "HISS single point with a search for lower states in our DFT code, 4 runs (256 to 257 atoms): 46 to 61 s each on one H200.", "HISS single point with a search for lower states in our DFT code (256 atoms): 52 s on one H100.", "TASK single point with a search for lower states in our DFT code, 4 runs (256 to 257 atoms): 111 to 187 s each on 16 vCPUs (AMD EPYC).", "relaxations with a learned potential, and not DFT, 7 runs (257 to 258 atoms): 5 to 12 s each on one shared H100.", "HSE06 relaxation in our DFT code (257 atoms): 15 s on one H100.", "r²SCAN displacements of hydrogen in our DFT code (257 atoms): 286 s on 16 vCPUs (AMD EPYC)."]}